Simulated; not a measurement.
{"formula": "Na2Ga2GeS6", "space_group": "Fdd2", "property": "the band gap in the modified Becke–Johnson potential, a semilocal stand-in for a hybrid", "method": {"name": "the mBJ potential, starting from the crystal as relaxed in r²SCAN", "program": "VASP 6.6.1", "run_in": "mBJ", "in_general": "Tran and Blaha's potential (2009) is made for gaps. It is self-consistent on the ground state's structure and magnetic order, without spin–orbit coupling. In our tests against measured gaps, it erred by 0.2 eV without bias for 29 common s–p semiconductors, where r²SCAN was 0.55 too low. mBJ averaged 0.7 too low for wide-gap insulators, 0.4 for empty d shells and 1.3 for copper(I). Open d shells can be far off. VASP gives the potential and its levels, and our own scripts find the band edges.", "caveats": ["The authors of mBJ fitted its two parameters to the measured band gaps of 23 solids, and this crystal may have been among them."]}, "values": {"band_gap_in_mBJ_in_eV": 3.96, "excess_of_the_least_direct_gap_over_the_band_gap_in_mBJ_in_eV": 0.12}, "structure": {"cell": {"a": 12.588, "b": 22.667, "c": 7.322}, "sites": [["Na", "16b", 0.0834, 0.2049, 0], ["Ga", "16b", 0.1092, 0.1171, 0.538], ["Ge", "8a", 0, 0, 0.2536], ["S", "16b", 0.0502, 0.4251, 0.5806], ["S", "16b", 0.0643, 0.3612, 0.0689], ["S", "16b", 0.1109, 0.2735, 0.6763]], "relaxed_in": "r²SCAN", "starting_structure": "a measured one from the Crystallography Open Database"}, "notes_on_the_results": {"notes": ["Band gap in mBJ, by VASP, on the structure that r²SCAN gave: 3.96 eV, indirect, from Γ to a point near k = (0, 0, 0.41). The least direct gap is 4.08 eV, at a point near k = (0, 0, 0.41). Here k is in the reciprocal axes of the conventional cell.", "The potential's strength c, which follows from the cell's mean of |∇ρ|/ρ, is 1.31. Becke and Johnson's own potential has c = 1.", "Band gap in r²SCAN itself, by our DFT code in the ground state: 3.25 eV, direct, at Γ."]}, "run_times": {"this_calculation": ["VASP, mBJ ground state and band-edge search (22 atoms, 21 k-points): 9.9 min on 16 vCPUs (AMD EPYC)."]}}